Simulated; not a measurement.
{"series": "Guests making the same hops into vacancies of amorphous Ta₃₆Si₁₄N₅₀, in which only the guest changes", "guest": "K", "host": "amorphous Ta₃₆Si₁₄N₅₀", "what": "One K atom on a site of Ta, hopping into a vacancy of that site's element beside it. A real glass needn't diffuse by vacancies, which can close up, above all when it's warm.", "method": "Plane-wave PAW DFT in our DFT code, in neutral cells at the host's own lattice, with a Gaussian smearing of 0.1 eV and no vibrational terms. r²SCAN relaxed the atoms to about 0.025 eV/Å, and ran climbing-image elastic bands to 0.06, at the one k-point (¼, ¼, ¼) and without the program's default test that a top has only one unstable direction. Its energies are single points with a search for lower electronic states, on a shifted 2×2×2 mesh, with a smooth cutoff centred on 510 eV, and are extrapolated to no smearing. PBEsol and RPBE have the same structures, scaled to the host's volume in that functional, with no relaxation or search of their own, so a very low barrier can come out negative. They start from r²SCAN's state, or for a foreign guest from V to Ni afresh, with a moment on it.", "search": "The learned potential PET-MAD-S 1.6 tried 24 random vacancies, each with up to three of its nearest like atoms. 20 stayed open at both ends of a hop with a barrier, and each took its easiest such hop. r²SCAN ran 12 of them for the host's own atom, and these are among those that it confirmed. So they aren't a fair sample of all its sites, and probably favour that atom over a guest. A guest starts from that atom's band. The potential also relaxed three bowed paths for it, and r²SCAN ran the lowest that went another way, if that was about as low. Other neighbours' hops, and the vacancy's way back round the guest, weren't tried.", "definitions": "The substitution energy is that of exchanging a host atom for the guest, with both elements as reservoirs. It and the binding count from any lower state to which the host relaxed once its atom was put back (host_settled_by_eV). A vacancy's formation energy is against its own element too. The binding is positive where the guest makes the vacancy cheaper to form. The barrier is the path's top over its start. The activation over the host's own atom is the guest's barrier, less that atom's on the same hop and less the binding. An element's reference is its crystal, relaxed in each functional: body-centred cubic K; body-centred cubic Ta. A rate is (kT/h) exp(−barrier/kT), with that prefactor assumed, for a guest that is already at the start. It ignores the hop back, and so is no rate of diffusion. Neighbours lie within 0.45 Å of the sum of the two covalent radii. Charges and volumes are Bader's, and are null where the program warned of unstable basins at or beside the guest, and for Be, whose charges proved erratic. Moments are Hirshfeld's, and in a host that is otherwise no magnet a small one on the cell alone may be an artefact. atoms_near lists those within 3.6 Å of the guest, by their x, y and z from it in Å. band is at the one k-point, and gives each image's distance of the guest from its start in Å, and its energy in eV. Of the other bands, an unfinished one was usually stopped as too high, so its top is no saddle, and one to no well ends under 0.05 eV below its top. band's_warnings are the program's own codes. estimated_change_at_a_relaxed_volume_eV comes from the pressures and the bulk modulus, and isn't included in any value.", "lab_check": "This sort of host hasn't been checked. In metallic glasses, changes between guests in the main method's mean activation over the host's own atom missed those in measured activation energies of diffusion by 105% of their size.", "known_errors": "Sites differ, and one guest's barriers in one host scatter by a median 60% of their mean. A missed path leaves a barrier too high. Twice as many bowed paths from another seed moved 48 barriers by a mean of 0.000 eV (0.0% of their mean size). Going from the one k-point to the mesh moved 1309 barriers of voids and vacancies by a mean of 0.05 eV (5% of their mean size), and a 3×3×3 mesh then moved 16 voids' barriers by a mean of 0.02 eV (1% of their mean size). VASP's r²SCAN, on the same structures, differed from 23 barriers by a mean of 0.005 eV (0.5% of their mean size). The test of a top's order left 13 voids' barriers unchanged, 12 of them in metallic glasses. Three more, in trial cells of nitrides, gave no comparison, as the repeat found a lower start. No larger cell was tried.", "the_host": {"cells": "3 periodic cells with no surface, chosen from four or five for a low energy and no strong Bragg peak, though so small a cell can be partly ordered or demixed. Learned potentials quenched them from the melt (NEP89, under 1 GPa, at about 500 K/ps; PET-MAD-S 1.6 at about 200 K/ps), with springs to keep hot anions from pairing. The learned PET-MAD-S 1.6 annealed each briefly and kept whichever of 320 or more local disturbances, swaps of unlike atoms among them, lowered it, and r²SCAN relaxed it to about zero stress. Such a glass can still settle further, and a deposited film can be more porous, less pure or crystalline.", "atoms_in_a_cell": {"N": 56, "Si": 16, "Ta": 40}, "in_r²SCAN_without_spin": {"density_g_cm3": 10.23, "one_cell's_rough_bulk_modulus_GPa": 190, "states_at_the_Fermi_level_per_eV_and_atom": 0.2}}, "over_the_hops": {"on_Ta_sites": {"substitution_energy_eV": {"count": 1, "mean": {"r²SCAN": 2.9, "PBEsol": 3.19, "RPBE": 3.14}, "methods'_agreement_beyond_0.05_eV": {"on_each_member's_sign": {"agree": 1, "disagree": 0}}}, "binding_to_the_vacancy_eV": null, "barrier_eV": null, "activation_over_the_host's_own_atom_eV": null}}, "hops": [{"hop": 1, "cell": 2, "between_sites_of": "Ta", "no_barrier": "From both sites the guest relaxed to within 1 Å of one place, so it makes no hop between them.", "no_binding": "The guest's places with and without the vacancy are 1.4 Å apart, so the difference between two sites might count as binding.", "doubts": ["At the start, the guest lies over 1 Å from its place in the hop of the host's own atom."], "substitution_energy_eV": {"r²SCAN": 2.9, "PBEsol": 3.19, "RPBE": 3.14}, "barrier_of_the_host's_own_atom_eV": {"r²SCAN": 1.01, "PBEsol": 0.99, "RPBE": 1.01}, "vacancy's_formation_energy_with_no_guest_eV": {"r²SCAN": 2.25, "PBEsol": 2.56, "RPBE": 1.8}, "in_r²SCAN": {"with_no_vacancy": {"distance_from_the_site_Å": 0.4, "neighbours": {"N": {"count": 7, "shortest_Å": 2.41, "mean_Å": 2.62}, "Si": {"count": 2, "shortest_Å": 3.32, "mean_Å": 3.36}, "Ta": {"count": 10, "shortest_Å": 2.71, "mean_Å": 3.31}}, "charge_e": 0.66, "volume_Å³": 13.0, "moment_μB": 0.0}, "at_the_start": {"neighbours": {"N": {"count": 6, "shortest_Å": 2.58, "mean_Å": 2.73}, "Si": {"count": 2, "shortest_Å": 2.94, "mean_Å": 3.12}, "Ta": {"count": 9, "shortest_Å": 3.06, "mean_Å": 3.64}}, "charge_e": 0.76, "volume_Å³": 15.9, "moment_μB": 0.0, "atoms_near": "N -1.70 1.53 1.19; N -0.61 -2.40 0.87; N -1.27 -1.04 -2.05; N 2.01 -1.81 0.05; N 1.92 0.74 1.97; Si 0.65 -2.87 -0.17; N 0.37 2.98 0.02; Ta 2.18 2.14 -0.12; Ta -3.13 0.76 0.04; Si -1.35 3.00 0.30; Ta 3.19 -0.45 0.80; N -0.65 1.76 -2.77; N -0.50 0.06 3.41; N 1.39 -0.47 -3.24"}}}], "run_times": ["r²SCAN relaxations and elastic bands in our DFT code, for a hop into a vacancy (111 atoms): 35 s on one H200.", "searches for lower electronic states, and single points in r²SCAN, PBEsol and RPBE, in our DFT code, 3 runs (111 to 112 atoms): 42 to 115 s each on one H200.", "a search for paths on the learned potential PET-MAD-S 1.6 (111 atoms): 140 s on 4 vCPUs (AMD EPYC).", "r²SCAN relaxations and elastic bands in our DFT code, for a hop into a vacancy (111 atoms): 27 s on one H100.", "searches for lower electronic states, and single points in r²SCAN, PBEsol and RPBE, in our DFT code, 3 runs (111 to 112 atoms): 36 to 43 s each on one H100.", "r²SCAN relaxations in our DFT code, of a guest on the host's site (112 atoms): 479 s on 8 vCPUs (Intel Xeon).", "r²SCAN relaxation of an element's crystal in our DFT code, 2 runs (1 atoms): 8 to 11 s each on 8 vCPUs (AMD EPYC).", "PBEsol relaxation of an element's crystal in our DFT code, 2 runs (1 atoms): 7 to 8 s each on 8 vCPUs (AMD EPYC).", "RPBE relaxation of an element's crystal in our DFT code, 2 runs (1 atoms): 8 to 9 s each on 8 vCPUs (AMD EPYC)."]}